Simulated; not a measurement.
{"formula": "HfS2", "space_group": "Fd-3m", "property": "point defect", "of": {"defect": "interstitial Hf"}, "method": {"name": "r²SCAN supercell at one k-point, searched from several starting structures in PBEsol, corrected for its size, and set against HSE06's band edges", "program": "VASP 6.6.1, with our DFT code for the band edges and the permittivity, and pydefect 0.10.1 for the correction"}, "notes": ["Where Hf has a partly filled d or f shell, its levels are less sure, since r²SCAN misplaces such a shell."], "caution": "Some of these results are doubtful; see the notes after them.", "values": {"host_band_gap_eV": 1.43, "stable_charges": [4, 3, 2, 1, 0], "transition_levels": [{"charges": "+4/+3", "above_valence_band_eV": 1.36, "below_conduction_band_eV": 0.07, "kind": "shallow donor"}, {"charges": "+3/+2", "above_valence_band_eV": 1.4, "below_conduction_band_eV": 0.04, "kind": "shallow donor"}, {"charges": "+2/+1", "above_valence_band_eV": 1.42, "below_conduction_band_eV": 0.02, "kind": "shallow donor"}, {"charges": "+1/0", "above_valence_band_eV": 1.43, "below_conduction_band_eV": 0.0, "kind": "shallow donor"}], "formation_energy_with_fermi_level_at_valence_band_top_eV": {"+4": -5.77, "+3": -4.41, "+2": -3.01, "+1": -1.59, "0": -0.17}, "formation_energy_with_fermi_level_in_mid_gap_eV": -2.9, "growth_for_these_energies": {"favours_the_defect": "most", "chemical_potentials_from_elements_at_0_K_eV": {"Hf": -1.55}, "in_equilibrium_with": ["solid Hf₅S₈ (structure by analogy)"]}, "opposite_growth": {"chemical_potentials_from_elements_at_0_K_eV": {"Hf": -5.18}, "in_equilibrium_with": ["solid HfS₃ from the Materials Project"], "adds_to_formation_energy_eV": 3.63}}, "structure": {"origin_choice": 2, "cell": {"a": 10.359}, "sites": [["Hf", "16c", 0, 0, 0], ["S", "32e", 0.246, 0.246, 0.246]], "relaxed_in": "r²SCAN", "starting_structure": "a calculated one from the Alexandria database"}, "ground_state": {"method": "r²SCAN", "program": "our DFT code", "energy_above_hull_meV_per_atom": 9, "magnetic_order": "none"}, "notes_on_the_results": {"notes": ["Its formation energy is below zero at every Fermi level, so either the crystal takes up this defect in bulk, or a competing phase that would limit it isn't listed.", "Charges from +4 to −2 were calculated, in a supercell of 48 atoms whose images lie 10.4 Å apart. There, at one mean-value k-point, away from Γ, VASP relaxed 23 defect structures with PBEsol, and then, with r²SCAN, the best at each charge that the defect held. A relaxation stops, often at its first step in the second functional, once it is predicted to gain under 4 meV more in the first or 8 meV in the second, and that gain is counted. One that runs out of steps may have up to 50 meV left. The size correction (after Kumagai and Oba) uses a static permittivity of 34.", "Aligned by the mean electrostatic potential, HSE06's valence-band top lies 0.30 eV below r²SCAN's, and its conduction-band bottom 0.16 eV above r²SCAN's, whose gap is 0.98 eV with the supercell's settings. These values leave out spin–orbit coupling, which narrows the ground state's gap by 0.05 eV. Unless it is said below, a deep level stays put while those edges move, so its depth changes by that edge's shift.", "The level (+4/+3) is shallow: no deeper state of its electron was found by a search that began in PBEsol, and a hydrogen-like model with a calculated band mass of 0.37 free-electron masses binds it by roughly 0.069 eV. The level (+3/+2) is shallow: no deeper state of its electron was found by a search that began in PBEsol, and a hydrogen-like model with a calculated band mass of 0.37 free-electron masses binds it by roughly 0.039 eV. The level (+2/+1) is shallow: no deeper state of its electron was found by a search that began in PBEsol, and a hydrogen-like model with a calculated band mass of 0.37 free-electron masses binds it by roughly 0.017 eV. The level (+1/0) is shallow: no deeper state of its electron was found by a search that began in PBEsol, and a hydrogen-like model with a calculated band mass of 0.37 free-electron masses binds it by under 0.01 eV.", "At a charge of +4, it has 6 S at 2.55 Å.", "At a charge of 0 it or the atoms near it can rearrange, but the best such structure that was found misses being stable by 0.68 eV where it comes nearest: it has 6 S at 2.58 Å.", "From its element at 0 K, whatever else that would form, it costs 1.55 eV less.", "With the Fermi level at the valence-band top, the formation energy is 2.07 eV at a charge of −1 and 4.29 eV at −2. By these runs those charges are never stable, and in a larger cell the defect may not keep them.", "The size correction reaches 1.6 eV, so the energy at a charge of +4 is less sure. Each charge's spin was chosen at a k-point that splits degenerate levels, and in PBEsol unless another came close there, so a higher one may be the true one. Only the nearest neighbours are listed, so longer bonds may be left out.", "The remaining notes are on the crystal's structure and ground state.", "The crystal lies 9 meV per atom above another structure of this formula, one from the Materials Project in space group P-3m1.", "At its size, the gap in r²SCAN is typically 20 to 40% too narrow, by our tests, and can be under half the real one."], "on_the_method": {"known_error": "This sort of defect wasn't checked systematically, but donors' levels deeper than 0.1 eV were 0.4 eV from measured ones on average, and anion vacancies' 0.6 eV; formation energies were 0.5 eV off for Schottky and Frenkel pairs, nearly all in halides, and a like calculation of neutral oxygen vacancies was 0.8 eV off."}}, "run_times": {"this_property": ["Our DFT code, HSE06 single point (12 atoms, 4×4×4 k-mesh): 33 s on 16 vCPUs (AMD EPYC).", "Our DFT code, r²SCAN single point with band energies (12 atoms, 4×4×4 k-mesh, bands at 4 k-points): 11 s on 4 vCPUs (AMD EPYC).", "Our DFT code, r²SCAN DFPT Γ-point phonons, permittivity and Born charges with their ground state (12 atoms, 5×5×5 k-mesh, further k-points of its own for the field's response): 56 s on 16 vCPUs (AMD EPYC).", "pydefect, finite-size charge corrections, 25 runs: 2 to 3 s each on 4 vCPUs (AMD EPYC), summing to 64 s.", "Its runs, timed or not, include those on the perfect crystal, and any on an element, but not those behind its hull of competing phases."]}}